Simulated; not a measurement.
{"formula": "KAg11V4O16", "space_group": "Pbca", "property": "a calculation that gave no result", "of": "relaxed structure and ground state", "method": {"name": "optB86b-vdW", "program": "VASP 6.6.1", "in_general": "The crystal is relaxed with density functional theory in VASP, a plane-wave PAW code, using optB86b-vdW, a nonlocal van der Waals functional, with spin. DFT starts from a learned potential's guess (PET-MAD or PET-OMat) where that lies near the starting structure, and from the starting structure too where the guess goes far. A few collinear magnetic orders are tried wherever a moment survives, and the relaxation keeps the starting symmetry unless such an order lowers it. All this is at 0 K, for perfectly ordered crystals, without zero-point energy, spin–orbit coupling or a Hubbard U. VASP gives the energies, forces and stresses, and our own optimiser moves the atoms and the cell, with the stress corrected for the finite cutoff."}, "notes": ["Its times may leave out other runs that it had begun."], "structure": {"relaxed_in": null, "starting_structure": "a measured one from the Crystallography Open Database", "before_relaxation": {"space_group": "Pbca", "cell": {"a": 10.545, "b": 16.533, "c": 10.629}, "sites": [["K", "4a", 0, 0, 0], ["Ag", "4b", 0, 0, 0.5], ["Ag", "8c", 0.0185, 0.133, 0.2771], ["Ag", "8c", 0.0263, 0.632, 0.7862], ["Ag", "8c", 0.2149, 0.6259, 0.9903], ["Ag", "8c", 0.2156, 0.1233, 0.4781], ["Ag", "8c", 0.2449, 0.2462, 0.7547], ["V", "8c", 0.0012, 0.2316, 0.9866], ["V", "8c", 0.2405, 0.001, 0.7363], ["O", "8c", 0.0813, 0.6674, 0.421], ["O", "8c", 0.0836, 0.0002, 0.6836], ["O", "8c", 0.0892, 0.2055, 0.5844], ["O", "8c", 0.104, 0.1804, 0.8909], ["O", "8c", 0.104, 0.7136, 0.1089], ["O", "8c", 0.185, 0.0844, 0.1836], ["O", "8c", 0.1846, 0.5846, 0.6779], ["O", "8c", 0.2436, 0.0029, 0.8977]]}}, "notes_on_the_results": {"notes": ["It was stopped before it finished."]}, "run_times": {"this_calculation": ["The learned potential PET-OMat, first guess at the structure, which DFT may not use (128 atoms): 26 s on 4 vCPUs (AMD EPYC).", "VASP, optB86b-vdW single point, 8 runs (128 atoms): from 54 min (8 k-points, light settings) to 5.3 h (18 k-points) on 32 vCPUs, summing to 22 h.", "The learned potential PET-OMat, finite-difference Hessian to precondition DFT's relaxation, 3 runs (128 atoms): 41 to 54 s each on 4 vCPUs (AMD EPYC), summing to 2.4 min.", "VASP, optB86b-vdW relaxation, unfinished (128 atoms, 8 k-points): 10 h on 32 vCPUs (AMD EPYC).", "VASP, optB86b-vdW relaxation, 2 runs (128 atoms): 4.1 h (8 k-points, 3 steps) and 5.3 h (4 k-points, 6 steps) on 32 vCPUs (AMD EPYC).", "VASP, optB86b-vdW single point with band energies, unfinished (128 atoms, 18 k-points): 10 h on 32 vCPUs (AMD EPYC).", "Together these used 1656 vCPU-hours."]}}